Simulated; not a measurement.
{"formula": "Ba2YPaO6", "space_group": "C2/m", "property": "band gap", "method": {"name": "HSE06, without phonons or spin–orbit coupling, but for the values that name the coupling", "program": "dft", "known_error": "In our three tests on gaps that end in an empty f level, HSE06 without spin–orbit coupling lay 0 to 1.1 eV above the measured optical gap."}, "notes": ["The change that spin–orbit coupling makes to the gap is from HSE06 made self-consistent with it.", "Coordinates of k are in the reciprocal axes of the conventional cell.", "The remaining notes are on the crystal's structure and ground state.", "Few compounds of Pa have been made, so a missing competing phase is likelier than usual."], "values": {"band_gap_eV": 5.45, "gap_type": "indirect", "valence_top_at": "zone-boundary point k = (1, 0, 0)", "conduction_bottom_at": "zone-boundary point k = (0, 0, 0.5)", "least_direct_gap_eV": 5.51, "least_direct_gap_at": "zone-boundary point k = (1, 0, 0)", "band_gap_with_spin_orbit_eV": 5.2, "least_direct_gap_with_spin_orbit_eV": 5.27}, "structure": {"cell": {"a": 10.702, "b": 6.177, "c": 6.225, "beta": 125.59}, "sites": [["Ba", "4i", 0.2502, 0, 0.7423], ["Y", "2a", 0, 0, 0], ["Pa", "2d", 0, 0.5, 0.5], ["O", "4i", 0.2553, 0, 0.1783], ["O", "8j", 0.0424, 0.2544, 0.2972]], "relaxed_in": "r²SCAN", "starting_structure": "a guess, made by putting other elements into another crystal's structure, and relaxing or resizing it with learned potentials"}, "ground_state": {"method": "r²SCAN", "program": "dft", "energy_above_hull_meV_per_atom": 0, "band_gap_eV": 3.85, "band_gap_with_spin_orbit_eV": 3.6, "magnetic_order": "none"}, "run_times": {"this_property": ["HSE06 single point with band energies, 2 runs (10 atoms, 3×3×3 k-mesh): 29 s (bands at 3 k-points) and 36 s (bands at 6 k-points) on 16 vCPUs (Intel Xeon).", "HSE06+SOC single point with band energies (10 atoms, 3×3×3 k-mesh, bands at 3 k-points): 2.8 min on 16 vCPUs (Intel Xeon).", "Together these used 62 vCPU-minutes."]}}